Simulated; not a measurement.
{"formula": "MgTi5Mn4", "space_group": "P4/mmm", "property": "magnetocrystalline anisotropy and orbital moments", "method": {"name": "r²SCAN with spin–orbit coupling, in the projected form, by second variation, summed by tetrahedra", "program": "dft", "known_error": "On 20 ferromagnetic metals in our tests, given their measured structures and orders, it had the measured easy direction for 16 and the anisotropy constant within a factor of two for 10, but another order can reverse its sign. r²SCAN has no unique form for spins that can tilt. On 60 random magnets with small cells, in the DFT code but with smearing, older PAW data and coarser k-meshes, the spin–orbit part in its multicollinear form, which we trust less, differed from the projected form's by a median of 21%, and had the other sign for 6. In the projected form, second variation came within 10% of self-consistent runs for 56 of the 58 of those that had both."}, "notes": ["The anisotropy is for 0 K, and includes the dipolar energy. We haven't tested the orbital moments against measurements.", "An element's sites are numbered as they come in the structure.", "The remaining notes are on the crystal's structure and ground state.", "r²SCAN can give a metal moments that are too large, or that the real one lacks, and can choose the wrong order."], "caution": "The crystal's structure or ground state is in some doubt; see the notes after the results.", "structure": {"cell": {"a": 3.015, "c": 16.252}, "sites": [["Mg", "1a", 0, 0, 0], ["Ti", "1d", 0.5, 0.5, 0.5], ["Ti", "2h", 0.5, 0.5, 0.1365], ["Ti", "2h", 0.5, 0.5, 0.3103], ["Mn", "2g", 0, 0, 0.2168], ["Mn", "2g", 0, 0, 0.4075]], "relaxed_in": "r²SCAN", "starting_structure": "a calculated one from the Alexandria database"}, "values": {"anisotropy_constant_MJ_per_m3": -0.039, "anisotropy_energy_meV_per_magnetic_atom": -0.018, "easy_plane_at_right_angles_to": "c", "direction_is_clear_of_the_k_point_error": true, "spin_magnetisation_T": 0.15, "orbital_moments_μB": {"spins along c": {"Ti1": -0.011, "Ti2": -0.005, "Ti3": -0.007, "Mn1": 0.007, "Mn2": 0.01}, "spins along a": {"Ti1": -0.011, "Ti2": -0.004, "Ti3": -0.008, "Mn1": 0.005, "Mn2": 0.01}}}, "ground_state": {"method": "r²SCAN", "program": "dft", "energy_above_hull_meV_per_atom": 28, "magnetic_order": "ferrimagnetic", "kind_of_order_is_decided_in_this_method": false}, "notes_on_the_results": {"notes": ["Spin–orbit coupling is added to the collinear state by second variation. In r²SCAN the spin moments within atomic spheres are Ti1 −0.88, Ti2 −0.25, Ti3 −0.61, Mn1 0.50, Mn2 2.28 μB. The magnetic atoms are taken to be those of Mn2.", "The spins lie in the plane at right angles to c. Along c they cost 0.0179 meV per magnetic atom more, so K = −0.0388 MJ/m³, to within about 0.0044 from the k-points and how they are summed.", "In meV per magnetic atom, the energy along a less that along c is made of +0.0045 from spin–orbit coupling in second variation with smearing, −0.0040 from removing the smearing and −0.0184 from the dipolar fields between the atoms (without a sample's shape). Half the change in each element's spin–orbit energy is Mg −0.0002, Ti +0.0029, Mn +0.0021. That splits what two elements cause together equally between them, and would add up to the first part if second order were exact. The shares leave out what removing the smearing adds, so they are at best a rough guide to which element causes the anisotropy.", "Orbital moments are means over a site's atoms, projected on orthogonalised (Löwdin) atomic orbitals, in second variation, and positive where parallel to the atom's spin.", "The anisotropy field 2|K|/M would be 0.67 T, but no field, magnetic hardness or energy product is given as a value where μ₀M is under 0.2 T.", "The dipolar part is summed over the spin density of the run without spin–orbit coupling. It leaves out each atom's field on itself, taking an atom to be all the points that lie nearest to it. With touching spheres as the atoms, it would be −0.0177 meV per magnetic atom, in place of −0.0184.", "In its projected form, r²SCAN sees the spin density only along the direction that is being tested, so a tilt of the spins away from that direction has no exchange field.", "The finest k-mesh has 2,304 points. The directions' energies are summed on it by tetrahedra, which have no smearing but converge more slowly with the k-mesh. The density, the spin and orbital moments and the elements' shares have a Gaussian smearing of 0.1 eV. The PAW data and the cutoff, of 528 eV, are the defaults of the DFT code.", "The remaining notes are on the crystal's structure and ground state.", "The magnetic order is undecided, since the lowest states are too close to rank with confidence."]}, "run_times": {"this_property": ["r²SCAN single point (10 atoms, 288 k-points, spin-polarised): 22 s on 4 vCPUs (Intel Xeon).", "NumPy and SciPy, dipolar sum over the spin density: 5 s on 4 vCPUs (Intel Xeon).", "r²SCAN single point with force-theorem magnetic anisotropy, continued from the converged state (10 atoms, 288 k-points, 2,304-point k-mesh for the non-self-consistent bands, spin-polarised): 2.5 min on 4 vCPUs (Intel Xeon).", "Together these used 12 vCPU-minutes."]}}